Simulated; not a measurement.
{"material": "Al0.67Sc0.33N with Ti on 6.25% of the cation sites and compensating vacancies on 2.08% of the cation sites, stress-free", "series": ["Wurtzites with 3 Ti on cation sites and 1 cation vacancy, in a cell of 48 formula units, stress-free: the host changes", "Al0.67Sc0.33N with 3 X on cation sites and 1 cation vacancy, in a cell of 48 formula units, stress-free: the element X changes", "Al0.67Sc0.33N with 3n Ti on cation sites and n cation vacancies, in a cell of 48 formula units, stress-free: the number n changes"], "method": "Plane-wave PAW DFT in our DFT code, with static nuclei, in a neutral periodic cell of 48 formula units, Al28Sc16Ti3N48. Structures were searched with the learned potential PET-MAD, which also proposed the steps, and relaxed on r²SCAN+rVV10's forces at the k-point (¼, ¼, ¼). Values in r²SCAN, PBEsol and LDA are each relaxed again in that functional, on its own lattice, and HSE06's are single points on the r²SCAN+rVV10 structures. Energies, gaps and charges are taken on four k-points that include Γ, after a search for lower electronic states, which also tries spin in the main method, and in the others if the gap is narrow. A gap is between the last filled and the first empty level there, a defect's included. The smooth cutoff is centred at 570 eV, or 510 eV in HSE06. The cell's size and c/a are free, and it keeps its hexagonal shape. The cations are in one fixed quasi-random arrangement. Coordinations are Hoppe's effective ones, with their weighted bond lengths. The dopants' and vacancies' sites aren't searched again in the reversed state, so it can differ in energy. Uniform reversal is a climbing elastic band on which the columns of atoms along c are held in step. The atoms are otherwise free. A barrier is its top over the starting state. That top wasn't tested for a second unstable direction, so a lower way may lie beside it. The polarisation is half the charge that a reversal moves along c, by Berry phases. Those phases, and the images' and the reversed state's energies, are at (¼, ¼, ¼). The steepest slope is the field along c at which the band's own path would run downhill throughout. Nothing is relaxed in a field, so it only estimates the intrinsic coercive field. Real films switch by nuclei and moving walls, at lower fields. The free path holds no atoms, and its barrier depends on the cell's size. It was searched with PET-MAD, on which its way between the saddles rests. The other methods have only the saddle that is highest in the main one.", "known_errors": ["The checks against measurements give mean differences, for r²SCAN+rVV10 unless another method is named. Our marks were set beforehand. A value's is in brackets, and changes between compositions or stresses have to be within 50% of their size, with 80% going the right way.", "The polarisation, against the remanent one of AlScN, AlBN, AlYN, AlGdN, GaScN and ZnMgO films: 7% off on 15 values (mark 10%); the changes are 37% off; 6 of 6 go the right way. This met our marks.", "The steepest slope of a uniform reversal's energy against its polarisation, in stress-free cells, against alloy films' coercive fields: 4.0 times as large on 9 values (mark 50%). This missed our marks. In clamped AlScN it's 6 times. Films switch by nuclei and moving walls.", "That slope's relative changes, against those of coercive fields: the changes are 39% off; 12 of 14 go the right way. This met our marks.", "Barriers have no measured values. Other dopants weren't checked, nor the effects of vacancies.", "VASP's r²SCAN+rVV10 differs by 1% on 6 barriers (of 228 meV per formula unit on average).", "In undoped crystals, on 24 barriers (of 409 meV per formula unit on average), the differences from the RPA are 3% for r²SCAN+rVV10, 4% for r²SCAN, 8% for PBEsol, 4% for LDA and 2% for HSE06.", "The free path is searched twice, the second time harder, and the lower sound one is kept. ", "Our DFT code warns that the Berry phases' mesh is coarse, but 2×2×4 k-points changed 7 polarisations by 0.2% at most.", "Another quasi-random arrangement of the dopants changed 12 uniform barriers by 4% on average, and 19 meV per formula unit at most."], "starting_state": {"r²SCAN+rVV10": {"a_A": 3.316, "c_A": 4.831, "c_over_a": 1.457, "mean_u": 0.4167, "least_and_most_buckling_of_a_column_A": [-0.09, 0.54], "volume_per_cation_site_A3": 23.0, "by_element": {"Al": {"coordination": 4.0, "bond_A": 1.906, "bader_charge_e": 2.5}, "Sc": {"coordination": 4.1, "bond_A": 2.088, "bader_charge_e": 1.89}, "Ti": {"coordination": 4.1, "bond_A": 1.949, "bader_charge_e": 2.04}, "N": {"coordination": 3.7, "bond_A": 1.951, "bader_charge_e": -2.21}}}, "gap_eV": {"r²SCAN+rVV10": 2.65, "HSE06": 3.53}}, "uniform_reversal": {"by the layered hexagonal structure": {"motion": "Each buckled layer flattens, and buckles the other way.", "barrier_meV_per_formula_unit": {"r²SCAN+rVV10": 42.7, "r²SCAN": 50.3, "PBEsol": 19.5, "HSE06": 41.3}, "polarisation_uC_per_cm2": {"r²SCAN+rVV10": 90.4, "r²SCAN": 92.6, "PBEsol": 81.8, "LDA": 78.0}, "steepest_slope_as_a_field_there_and_back_MV_per_cm": {"r²SCAN+rVV10": [7.3, 6.7], "r²SCAN": [8.2, 7.7], "PBEsol": [3.7, 2.9], "LDA": [3.5, 2.5]}, "reversed_state's_energy_meV_per_formula_unit": {"r²SCAN+rVV10": 10.1, "r²SCAN": 9.0, "PBEsol": 9.9, "LDA": 10.7}, "r²SCAN+rVV10": {"anions'_mean_travel_against_the_cations_A": 0.846, "effective_charge_of_an_anion_over_that_travel_e": -3.07, "images": {"charge_switched_uC_per_cm2": [0.0, 6.8, 15.6, 26.9, 41.4, 58.6, 97.3, 126.8, 143.3, 156.0, 166.0, 174.2, 180.7], "energy_meV_per_formula_unit": [0.0, 3.1, 11.6, 23.1, 33.1, 36.8, 35.9, 42.2, 38.0, 28.9, 19.3, 12.4, 10.1], "largest_force_left_eV_per_A": 0.04}}, "top": {"r²SCAN+rVV10": {"a_A": 3.413, "c_A": 4.416, "c_over_a": 1.294, "mean_u": 0.5354, "least_and_most_buckling_of_a_column_A": [-0.19, -0.08], "volume_per_cation_site_A3": 22.27, "by_element": {"Al": {"coordination": 4.1, "bond_A": 1.943, "bader_charge_e": 2.51}, "Sc": {"coordination": 4.6, "bond_A": 2.104, "bader_charge_e": 1.88}, "Ti": {"coordination": 4.4, "bond_A": 1.972, "bader_charge_e": 2.05}, "N": {"coordination": 4.1, "bond_A": 1.988, "bader_charge_e": -2.22}}}, "gap_eV": {"r²SCAN+rVV10": 1.77, "HSE06": 2.61}}}}, "lowest_free_path_found": {"search": "PET-MAD relaxed 10 paths, towards 1 reversed state. The one that was kept, by its r²SCAN+rVV10 top, began as the route by the layered hexagonal structure, taken as a moving front. It has 4 high summits in PET-MAD, of which r²SCAN+rVV10 refined 2.", "barrier_meV_per_formula_unit": {"r²SCAN+rVV10": 33.9, "r²SCAN": 42.2, "HSE06": 32.6}, "r²SCAN+rVV10": {"barrier_eV_per_cell": 1.63, "barrier_over_the_lowest_uniform_one": 0.79, "columns_at_the_top": {"under a fifth of the way": 0, "on their way": 23, "over four fifths of the way": 1}}, "top": {"r²SCAN+rVV10": {"a_A": 3.444, "c_A": 4.294, "c_over_a": 1.247, "mean_u": 0.4976, "least_and_most_buckling_of_a_column_A": [-0.02, 0.04], "volume_per_cation_site_A3": 22.05, "by_element": {"Al": {"coordination": 4.5, "bond_A": 1.972, "bader_charge_e": 2.51}, "Sc": {"coordination": 4.8, "bond_A": 2.11, "bader_charge_e": 1.88}, "Ti": {"coordination": 4.7, "bond_A": 1.984, "bader_charge_e": 2.05}, "N": {"coordination": 4.4, "bond_A": 2.013, "bader_charge_e": -2.22}}}, "gap_eV": {"r²SCAN+rVV10": 1.56, "HSE06": 2.38}}}, "changes": {"from": "AlN with Sc on 33.3% of the cation sites, stress-free", "the barrier to uniform reversal by the layered hexagonal structure, in meV per formula unit": {"r²SCAN+rVV10": -39.1, "r²SCAN": -40.9, "PBEsol": -33.2, "HSE06": -39.0, "methods_agree_on_the_sign": "yes"}, "the barrier on the lowest free path found, in meV per formula unit": {"r²SCAN+rVV10": -26.1, "r²SCAN": -15.9, "HSE06": -24.3, "methods_agree_on_the_sign": "yes among these, but there is no value in PBEsol and LDA"}, "the polarisation that reverses by the layered hexagonal structure, in μC/cm²": {"r²SCAN+rVV10": -20.1, "r²SCAN": -18.7, "PBEsol": -26.6, "LDA": -30.6, "methods_agree_on_the_sign": "yes"}}, "r²SCAN+rVV10_structure_at_the_top_by_the_layered_hexagonal_structure": {"cell_A": [[10.239, 0.0, 0.0], [0.0, 11.823, 0.0], [0.0, 0.0, 8.831]], "fractional_positions": {"Al": "0.9984 0.0071 0.9673; 0.1613 0.2482 0.9644; 0.9995 0.1612 0.2172; 0.9951 0.0078 0.4678; 0.1593 0.2449 0.4700; 0.9968 0.1649 0.7176; 0.1582 0.4059 0.7104; 0.1591 0.9251 0.2267; 0.9921 0.4992 0.4739; 0.1632 0.9274 0.7121; 0.3297 0.1669 0.2169; 0.5001 0.4148 0.2191; 0.5056 0.2493 0.4596; 0.3297 0.4960 0.9634; 0.5018 0.7469 0.9618; 0.5028 0.9183 0.2191; 0.5032 0.7527 0.4749; 0.5080 0.9161 0.7169; 0.8353 0.2433 0.9652; 0.6728 0.1612 0.2283; 0.6699 0.9972 0.4634; 0.8339 0.2423 0.4698; 0.6699 0.1608 0.7077; 0.8395 0.9227 0.2282; 0.6670 0.4988 0.4592; 0.8369 0.7520 0.4884; 0.6696 0.6735 0.7057; 0.8334 0.9244 0.7049", "Sc": "0.1651 0.4079 0.2254; 0.0011 0.5003 0.9618; 0.1597 0.7574 0.9629; 0.1522 0.7524 0.4928; 0.3315 0.9968 0.9736; 0.5084 0.2491 0.9831; 0.3380 0.0019 0.4709; 0.3348 0.1720 0.7227; 0.5069 0.4144 0.7207; 0.3340 0.6694 0.2239; 0.3327 0.4933 0.4765; 0.3362 0.6685 0.7242; 0.6733 0.9972 0.9745; 0.8311 0.4062 0.2237; 0.8386 0.7547 0.9446; 0.6683 0.6752 0.2336", "Ti": "0.9947 0.6738 0.2322; 0.8311 0.4103 0.7157; 0.6652 0.5052 0.9762", "N": "0.9982 0.0052 0.2418; 0.1622 0.2329 0.2421; 0.9963 0.1674 0.4925; 0.1493 0.4076 0.4869; 0.9974 0.0044 0.7365; 0.1525 0.2482 0.7360; 0.9983 0.1699 0.9851; 0.1740 0.4086 0.9841; 0.9951 0.5031 0.2423; 0.1570 0.7619 0.2418; 0.9852 0.6567 0.4705; 0.1538 0.9316 0.4845; 0.9924 0.4736 0.7291; 0.1797 0.7724 0.7340; 0.9969 0.6655 0.0111; 0.1526 0.9297 0.9977; 0.3378 0.0023 0.2342; 0.5029 0.2489 0.2364; 0.3358 0.1823 0.4820; 0.5166 0.4097 0.4840; 0.3377 0.9953 0.7323; 0.5189 0.2436 0.7393; 0.3239 0.1740 0.9910; 0.4997 0.4280 0.9880; 0.3420 0.4907 0.2378; 0.4997 0.7633 0.2467; 0.3417 0.6692 0.4863; 0.5151 0.9126 0.4909; 0.3202 0.4850 0.7357; 0.5134 0.7550 0.7342; 0.3424 0.6591 0.9825; 0.5023 0.9028 0.9892; 0.6667 0.9986 0.2415; 0.8375 0.2338 0.2457; 0.6668 0.1633 0.4787; 0.8252 0.4109 0.4876; 0.6698 0.0030 0.7309; 0.8307 0.2411 0.7321; 0.6820 0.1681 0.0003; 0.8218 0.4055 0.9809; 0.6581 0.4957 0.2320; 0.8395 0.7646 0.2547; 0.6653 0.6610 0.4849; 0.8360 0.9245 0.4813; 0.6773 0.5129 0.7444; 0.8141 0.7674 0.7161; 0.6603 0.6661 0.9881; 0.8486 0.9233 0.9955"}}, "notes_on_the_results": {"doubts": ["In PBEsol and LDA no saddle was found near the free path's top, so it has no value there."]}, "run_times": ["one route's r²SCAN+rVV10 relaxations and elastic bands in our DFT code, with starts and steps from PET-MAD (95 atoms): 2,209 s on 8 vCPUs (AMD EPYC).", "a search for paths with PET-MAD, and its r²SCAN+rVV10 saddles in our DFT code, 2 runs (95 atoms): 1,976 to 3,178 s each on 16 vCPUs (AMD EPYC).", "r²SCAN+rVV10 single points in our DFT code, with a search for lower electronic states and Bader charges (95 atoms): 301 s on 16 vCPUs (AMD EPYC).", "the phases, bands and saddle relaxed again in r²SCAN, in our DFT code, with steps from PET-MAD (95 atoms): 369 s on 8 vCPUs (AMD EPYC).", "r²SCAN single points in our DFT code, with a search for lower electronic states (95 atoms): 120 s on 16 vCPUs (AMD EPYC).", "the phases, bands and saddle relaxed again in PBEsol, in our DFT code, with steps from PET-MAD (95 atoms): 387 s on 8 vCPUs (AMD EPYC).", "PBEsol single points in our DFT code, with a search for lower electronic states (95 atoms): 61 s on 16 vCPUs (AMD EPYC).", "the phases, bands and saddle relaxed again in LDA, in our DFT code, with steps from PET-MAD (95 atoms): 698 s on 8 vCPUs (AMD EPYC).", "LDA single points in our DFT code, with a search for lower electronic states (95 atoms): 48 s on 16 vCPUs (AMD EPYC).", "HSE06 single points in our DFT code, with a search for lower electronic states (95 atoms): 55 s on one H200.", "r²SCAN+rVV10 single points in our DFT code, with a search for lower electronic states and Berry phases (95 atoms): 310 s on 16 vCPUs (AMD EPYC).", "r²SCAN single points in our DFT code, with a search for lower electronic states and Berry phases (95 atoms): 380 s on 16 vCPUs (Intel Xeon).", "PBEsol single points in our DFT code, with a search for lower electronic states and Berry phases (95 atoms): 77 s on 16 vCPUs (AMD EPYC).", "LDA single points in our DFT code, with a search for lower electronic states and Berry phases (95 atoms): 55 s on 16 vCPUs (AMD EPYC)."]}